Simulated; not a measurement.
{"title": "The resistivity that dilute Cu adds to Ag", "method": "Plane-wave PAW DFT in our DFT code, at 570 eV with a Fermi–Dirac smearing of 0.1 eV. In a small cell of 64 sites, r²SCAN relaxed each defect from one or more shaken starts with no symmetry, and the lowest end was searched for lower electronic and magnetic states in each functional but LAK, which is run without spin, and only where r²SCAN finds no moment. A moment that gains under 0.01 eV is dropped. That form, and up to two within 0.2 eV of it, were then relaxed with their symmetry held in a large cell of 216 sites at the crystal's own lattice, which chose between them. The resistivity is that of a lone defect in the infinite metal, to all orders in the large cell's self-consistent potential (on 4×4×4 k-points), and is averaged over its equivalent sites and orientations. One at.% is one defect for each 100 of the crystal's atoms. PBEsol, RPBE and LAK take the same structure, scaled to their own volume of the crystal. It's the cold, dilute limit, with no phonons, clusters or Kondo effect, and with no spin–orbit coupling unless that is named.", "our tests": "In our r²SCAN tests on about ten symmetric defects in six good metals, a denser mesh or a smearing of 0.04 eV changed the resistivity by at most 2%, and a cell of half the size by at most 4% (or 5% for one very weak scatterer). On 28 impurities' places, about twice as many fresh starts of the same kinds found nothing lower by more than about 0.01 eV, but other kinds of start often did. The functionals' spread is no bound on the error. Where H, B, C, N, O, F, P, S, Cl or Ar stands for a host atom, it was also searched from farther off that site. That found a lower form or pair at about one site in five, as their records say. Other guests had that search only in a few roomy hosts. About 600 of the searched sites also had a wider search in VASP, which led to a still lower form or pair at about 4% of them, so some of the rest probably have one too.", "lab check": "This method passed its lab check on elemental metals. The main method differed from the measured residual resistivities of 67 solutes and vacancies, in 12 elemental metals, by 30% on average, where our limit for passing is 35%. The 6 vacancies were off by a factor of 1.6 on average (5 too high), and the 12 solutes in cobalt by a factor of 1.6 on average (11 too low). The worst was a magnetic solute, too low by a factor of 4.9 in r²SCAN, but within a quarter in three other functionals. The main method differed from 6 less certain values, among them Ru's only two, by a factor of 2.3 on average. We found no measurement for Rh, Ir or a compound.", "host": {"formula": "Ag", "structure": "fcc", "space group": "Fm-3m (225)", "a, b and c in r²SCAN, Å": [4.105, 4.105, 4.105]}, "defects": [{"defect": "Cu on the Ag site", "the added resistivity in the dilute limit, in µΩ·cm per at.%, as a mean over directions": {"r²SCAN": 0.057, "PBEsol": 0.057, "RPBE": 0.056, "LAK": 0.071}, "the methods' range, as % of their mean": 25, "that resistivity from the small cell, in r²SCAN": {"relaxed": 0.051, "with the host's atoms left on their sites": 0.023}, "the relaxed defect, in r²SCAN": {"nearest atoms' distances from it, Å (and those of their sites in the perfect crystal)": ["12 Ag at 2.86 (2.90)"], "largest move of a host atom, Å": 0.05, "swelling of the crystal at a fixed number of sites, Å³, from the stress": -5.6, "Bader charge, e": 0.12}, "search": {"starts": 1}}], "series": ["The resistivity of Cu in place of an atom in conductors for wiring", "The resistivity of foreign atoms on the Ag site of Ag"], "structures, in r²SCAN": {"crystal": {"primitive vectors, Å": [[0.0, 2.0523, 2.0523], [2.0523, 0.0, 2.0523], [2.0523, 2.0523, 0.0]], "atoms, Å": ["Ag 0 0 0"], "supercell, in primitive vectors": [[6, 0, 0], [0, 6, 0], [0, 0, 6]]}, "Cu on the Ag site": {"place in the crystal, Å": [0.0, 0.0, 0.0], "nearest atoms, from there": ["Cu 0 0 0", "Ag 2.019 2.019 0", "Ag -2.019 -2.019 0", "Ag 2.019 0 2.019", "Ag 0 -2.019 2.019", "Ag -2.019 0 -2.019", "Ag 0 2.019 -2.019", "Ag 0 2.019 2.019", "Ag -2.019 0 2.019", "Ag -2.019 2.019 0", "Ag 0 -2.019 -2.019", "Ag 2.019 0 -2.019", "Ag 2.019 -2.019 0", "Ag 0 0 4.108", "Ag 0 4.108 0", "Ag -4.108 0 0", "Ag 4.108 0 0", "Ag 0 -4.108 0", "Ag 0 0 -4.108"]}}, "run_times": ["r²SCAN relaxation of the perfect crystal in our DFT code (1 atoms): 7 s on 8 vCPUs (AMD EPYC).", "r²SCAN relaxations from several starts, without symmetry, in our DFT code (64 atoms): 400 s on 16 vCPUs (AMD EPYC).", "r²SCAN search for lower electronic states in our DFT code (64 atoms): 287 s on 16 vCPUs (AMD EPYC).", "PBEsol stresses of the perfect crystal, for its volume, in our DFT code (1 atoms): 8 s on 8 vCPUs (AMD EPYC).", "PBEsol search for lower electronic states in our DFT code (64 atoms): 124 s on 16 vCPUs (AMD EPYC).", "RPBE stresses of the perfect crystal, for its volume, in our DFT code (1 atoms): 8 s on 8 vCPUs (AMD EPYC).", "RPBE search for lower electronic states in our DFT code (64 atoms): 109 s on 16 vCPUs (AMD EPYC).", "r²SCAN relaxation in our DFT code (216 atoms): 85 s on 16 vCPUs (AMD EPYC).", "r²SCAN residual resistivity in our DFT code, in which at least one calculation stopped for want of memory: 285 s on 16 vCPUs (AMD EPYC).", "r²SCAN residual resistivity in our DFT code (216 atoms): 28 s on one H200.", "PBEsol residual resistivity in our DFT code, in which at least one calculation stopped for want of memory: 209 s on 16 vCPUs (AMD EPYC).", "PBEsol residual resistivity in our DFT code (216 atoms): 29 s on one H200.", "RPBE residual resistivity in our DFT code, in which at least one calculation stopped for want of memory: 179 s on 16 vCPUs (AMD EPYC).", "RPBE residual resistivity in our DFT code (216 atoms): 27 s on one H200.", "LAK stresses of the perfect crystal, for its volume, in our DFT code (1 atoms): 7 s on 8 vCPUs (AMD EPYC).", "LAK residual resistivity in our DFT code, in which at least one calculation stopped for want of memory: 155 s on 16 vCPUs (AMD EPYC).", "LAK residual resistivity in our DFT code (216 atoms): 26 s on one H200.", "r²SCAN residual resistivity in our DFT code, 2 runs (64 atoms): 33 to 37 s each on 16 vCPUs (AMD EPYC).", "r²SCAN single point on the perfect supercell in our DFT code, 2 runs (64 to 216 atoms): 25 to 53 s each on 16 vCPUs (AMD EPYC, Intel Xeon).", "PBEsol single point on the perfect supercell in our DFT code (216 atoms): 50 s on 16 vCPUs (AMD EPYC).", "RPBE single point on the perfect supercell in our DFT code (216 atoms): 50 s on 16 vCPUs (AMD EPYC).", "r²SCAN stresses of the perfect crystal, for its volume, in our DFT code (1 atoms): 6 s on 8 vCPUs (AMD EPYC)."]}